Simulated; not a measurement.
{"property": "capture of carriers at a defect's level", "host": "monoclinic HfO₂", "formula": "HfO2", "space_group": "P2_1/c", "defect": "Zr on a site of Hf next to a vacancy of Hf", "symbol": "Zr_Hf–v_Hf", "level": "(+1/0)", "series": ["Capture at the levels of Zr_Hf–v_Hf in monoclinic HfO₂", "Capture at the (+1/0) level of Zr_Hf in monoclinic HfO₂, alone and with a neighbouring defect", "Capture at the (+1/0) level of v_Hf in monoclinic HfO₂, alone and with a neighbouring defect"], "method": "Every value is calculated by DFT, and not measured, in our plane-wave PAW DFT code. Each is under its method's name: the screened hybrid HSE06; DD-r²SCAN, which is r²SCAN with a share of 1/ε∞ = 0.22 of unscreened exact exchange; the middle-range hybrid HISS; or plain r²SCAN, whose gap is too narrow. The cell has 144 sites, on r²SCAN's lattice, with one mean-value k-point and smooth cutoffs centred on 510 eV (HSE06 and HISS) and 540 eV (DD-r²SCAN and r²SCAN). Each charge's start came from a search of many sites, shapes and spins in r²SCAN and HSE06, on an earlier build. HSE06 relaxed those starts. To find two states that a downhill path joins, one charge's structure is then given the other charge and relaxed. Each method relaxed both states at those spins, and followed each along the line through the minima, with closed shells kept unpolarised. Lower electronic states were searched for at both minima's structures, and not at the other points. The points take a looser SCF tolerance than the default, which moved a test's energy by under 0.2 meV. Where the carrier leaves its orbital on the defect, the difference of the two curves is extended as a straight line. Levels have Kumagai and Oba's correction (Phys. Rev. B 89, 195205), and count from that method's own band edges. The ions beyond the cell are added, as a second vibration that a point charge displaces, to the relaxation energies, Huang–Rhys factors, light, barriers and cross-sections. Cross-sections follow Alkauskas, Yan and Van de Walle (Phys. Rev. B 90, 075202), on each method's anharmonic curves. All take HSE06's electron–phonon coupling with the bands within 26 meV of the edge, uncorrected for the cell's charge, and a point charge's Sommerfeld factor at HSE06's harmonic mean mass. That analysis is by our own code. There is no spin–orbit coupling, dispersion term, vibrational entropy or narrowing of the gap by vibrations.", "lab_check": {"result": "This kind missed most of the marks that were set before it was compared with measurements. Only its levels passed. The figures are HSE06's, mostly for Si, Ge and GaN, and no gate oxide or silicon nitride was checked.", "levels": "Passed in HSE06 and DD-r²SCAN, and missed in the other two. 55 of 57 were found, and missed by 0.13 eV on average (10% of the gap), and by up to 0.67. DD-r²SCAN's missed by 0.13, HISS's by 0.18 and r²SCAN's by 0.28. Differences within a host missed by 0.14 eV, which is 90% of their mean size, though those over 0.2 eV had the right sign in 93% of pairs. The only three in oxides (Ga₂O₃ and ZnO) were all about 0.4 eV too shallow (34 to 71% of their depth). HSE06's gaps of GaN and AlN are 8% too narrow, and the other hybrids' 5 to 16% too wide. Oxides' gaps may be further off.", "relaxation_energies": "Missed. 20 were too large by 0.17 eV on average (53% of the measured mean), as an offset and not a factor, and the other hybrids' were larger still. In GaN about 0.07 eV of that comes from how the measured ones are defined. Changes within a host were good to 28%, and those over 0.1 eV had the right sign in 96% of pairs. Ten phonon energies were 37% too low, largely as they leave out the ions beyond the cell.", "light": "Missed. All 16 energies were too low, by 0.45 eV on average (17%; DD-r²SCAN's missed by 12% and HISS's by 11%) and by up to 1.3 in ZnO, though changes over 0.2 eV within a host all had the right sign. Ten widths in GaN were within 11% on average, but their order was unreliable.", "cross_sections": "Missed badly. 30 of 44 got a value. The 16 that release under three times their relaxation energy were off by a median factor of 10, and by up to 10⁵. The other 14 were off by a median factor of about 6,000, and by up to 10¹⁰ or more, nearly all too low, as were all 7 at attractive centres.", "barriers": "Missed. The cross-sections' own had a value for only 11, which missed by 0.02 eV on average, or as much as their size. Of the 16 classical barriers on the curves, 8 were under 0.1 eV, and the rest were 0.12 to 2.3 eV. So a high barrier or a small cross-section here doesn't show that the real capture is slow."}, "known_error": "A random sample, of 69 levels of 25 defects, was repeated in HSE06 in a cell about twice as large, at one k-point. In gaps over 2 eV the levels moved by 0.3% of the gap on average, the relaxation energies by 1.5% of their mean and the barriers by 5% of theirs. In narrower gaps those were 1.3%, 7% and 27%, the last mostly in a few cases. Cross-sections typically moved under twofold, but at worst by over 10⁵ (in Ge). By the later, fuller set of those repeats, about one in nine distances between the minima, and one in seven Huang–Rhys factors, moved by 10% or more. Searching 26 crossings in all coordinates changed their barriers by about 20% of their mean, and lowered 5 by over 0.1 eV. In a small cell, VASP's HSE06 repeated 172 sums of the two relaxation energies to 0.3% of their mean in the wider gaps, and to 0.5% in the narrower. In one more it ended in another electronic state, and was 55% higher. A barrier that rests on an extended curve is rough. Searching 61 defects again, with three times the random moves, found a lower state at 7 of their 183 stable charges (4%).", "definitions": "Q is the mass-weighted distance along the straight line from the higher charge's minimum (x = 0) to the lower's (x = 1). A charge's relaxation energy is its energy at the other's structure above its own minimum. Its phonon energy is from the cell's curvature along Q about that minimum, and its Huang–Rhys factor counts the phonons in its relaxation. A barrier on the curves is the least classical energy at which the two states meet, with the carrier at its band's edge. Tunnelling or a crossing off the line can make a real activation energy far lower, and a repulsive centre's field adds to it. Marcus's is (released − λ)²/4λ, for the mean relaxation energy λ, where the two are within twofold. A capture is inverted if it releases more than the final charge's relaxation energy. Light's energies are vertical ones, between the level and that band's edge. They're given where they lie in the gap and both charges keep the carrier on the defect, and don't show that it glows. A width is at half height, for a Gaussian. It takes one vibration along the line for all those in the cell, and so is narrower than they would give wherever soft and stiff ones both take part. A cross-section is for direct capture by many phonons alone, into one final structure, and is the coefficient over √(3kT/m), with the density-of-states mass. It leaves out capture through excited or hydrogen-like states, other vibrations, Auger capture and light, so a real one can be far larger. The carrier is taken to be in its band, though many oxides trap holes by themselves. A host's atom between the sites, with an empty site beside it, has sometimes just swung aside by about 1 Å, with its bonds whole. A small v is a vacancy.", "notes_with_values_in_HSE06_unless_they_name_another_method": ["In this host HSE06 traps a hole with no defect, about 0.11 eV from its band's edge. So a defect binds one only by as much as its level is deeper than that.", "Some of these results are doubtful; see the notes after them."], "band_gap_eV": {"HSE06": 5.72, "DD-r²SCAN": 6.58, "HISS": 6.58, "r²SCAN": 4.59}, "level_above_valence_band_eV": {"HSE06": 0.76, "DD-r²SCAN": 1.22, "HISS": 1.26, "r²SCAN": 0.1}, "distance_between_the_minima_u½Å": {"HSE06": 3.16, "DD-r²SCAN": 3.17, "HISS": 3.22, "r²SCAN": 2.81}, "longest_move_of_an_atom_Å": {"HSE06": 0.2, "DD-r²SCAN": 0.2, "HISS": 0.21, "r²SCAN": 0.15}, "part_of_each_relaxation_energy_from_ions_beyond_the_cell_eV": 0.28, "states": [{"charge": 1, "net_spin_μB": 1, "structure_in_HSE06": "One O lies between the sites, with 2 O at 1.40 to 1.42 Å and 1 Zr at 2.67 Å. One Zr lies on a 7-fold site of Hf, with 7 O at 2.01 to 2.67 Å. A 3-fold site of O is empty, 1.67 Å from the O and 2.26 Å from the Zr. A 7-fold site of Hf is empty, 1.01 Å from the O and 3.40 Å from the Zr. The two empty sites are 2.05 Å apart. Those two atoms are 2.67 Å apart.", "relaxation_is_a_rough_one_from_an_extended_curve_in": "HSE06 and r²SCAN", "relaxation_energy_eV": {"HSE06": 1.11, "DD-r²SCAN": 1.17, "HISS": 1.37, "r²SCAN": 0.72}, "phonon_energy_meV": {"HSE06": 28, "DD-r²SCAN": 29, "HISS": 30, "r²SCAN": 24}, "Huang_Rhys_factor": {"HSE06": 33.0, "DD-r²SCAN": 34.0, "HISS": 40.0, "r²SCAN": 22.0}}, {"charge": 0, "net_spin_μB": 0, "structure_in_HSE06": "One O lies between the sites, with 2 O at 1.40 to 1.42 Å and 1 Zr at 2.67 Å. One Zr lies on a 7-fold site of Hf, with 7 O at 2.00 to 2.67 Å. A 3-fold site of O is empty, 1.68 Å from the O and 2.26 Å from the Zr. A 7-fold site of Hf is empty, 1.01 Å from the O and 3.40 Å from the Zr. The two empty sites are 2.05 Å apart. Those two atoms are 2.67 Å apart.", "relaxation_energy_eV": {"HSE06": 1.51, "DD-r²SCAN": 1.52, "HISS": 1.58, "r²SCAN": 1.21}, "phonon_energy_meV": {"HSE06": 33, "DD-r²SCAN": 33, "HISS": 34, "r²SCAN": 32}, "Huang_Rhys_factor": {"HSE06": 41.0, "DD-r²SCAN": 41.0, "HISS": 42.0, "r²SCAN": 32.0}}], "electron_capture": {"reaction": "Zr_Hf–v_Hf(+1) + e⁻ → Zr_Hf–v_Hf(0)", "centre": "attractive", "energy_released_eV": {"HSE06": 4.96, "DD-r²SCAN": 5.36, "HISS": 5.32, "r²SCAN": 4.49}, "Marcus's_barrier_eV": {"HSE06": "over 2.5", "DD-r²SCAN": "over 2.5", "HISS": 2.5, "r²SCAN": "over 2.5"}, "emitted_light_eV": {"HSE06": 3.45, "DD-r²SCAN": 3.83, "HISS": 3.74, "r²SCAN": 3.28}, "its_width_at_0_K_eV": {"HSE06": 0.61, "DD-r²SCAN": 0.6, "HISS": 0.6, "r²SCAN": 0.58}, "absorbed_light_that_frees_the_carrier_eV": {"DD-r²SCAN": 6.53}, "doubts_on_the_cross_section": "In HSE06 the capture releases over three times its relaxation energy, where one vibration gives far too little, and other routes usually take over. An attractive centre often captures much faster through its hydrogen-like states.", "direct_multiphonon_cross_section_at_300_K_cm²": {"HSE06": "under 1e-24", "DD-r²SCAN": "under 1e-24", "HISS": "under 1e-24", "r²SCAN": "under 1e-24"}, "in_HSE06": {"coupling_eV_per_u½Å": 0.0066, "coupling_taken_at": "Zr_Hf–v_Hf(+1)", "Sommerfeld_factor_at_300_K": 10.0}}, "hole_capture": {"reaction": "Zr_Hf–v_Hf(0) + h⁺ → Zr_Hf–v_Hf(+1)", "centre": "neutral", "energy_released_eV": {"HSE06": 0.76, "DD-r²SCAN": 1.22, "HISS": 1.26, "r²SCAN": 0.1}, "barrier_rests_on_an_extended_curve_in": "HSE06, DD-r²SCAN and r²SCAN", "barrier_on_the_curves_eV": {"HSE06": 0.04, "DD-r²SCAN": 0.0, "HISS": 0.0}, "Marcus's_barrier_eV": {"HSE06": 0.06, "DD-r²SCAN": 0.0, "HISS": 0.01, "r²SCAN": 0.2}, "absorbed_light_that_frees_the_carrier_eV": {"HSE06": 2.27, "DD-r²SCAN": 2.75, "HISS": 2.84, "r²SCAN": 1.3}, "direct_multiphonon_cross_section_at_300_K_cm²": {"HSE06": 2.1e-15, "DD-r²SCAN": 7e-15, "HISS": 6.4e-15, "r²SCAN": 2.1e-17}, "its_range_among_the_hybrids_in_decades": 0.5, "in_HSE06": {"coupling_eV_per_u½Å": 0.014, "coupling_taken_at": "Zr_Hf–v_Hf(+1)", "Sommerfeld_factor_at_300_K": 1.0, "coefficient_at_300_K_cm³_per_s": 1.4e-08, "cross_section_cm²": {"150 K": 2.5e-15, "450 K": 1.9e-15}, "its_activation_energy_near_300_K_eV": -0.01}}, "agreement_between_methods": {"the_level_lies": {"in the gap's lower half": "HSE06, DD-r²SCAN, HISS and r²SCAN"}, "the_lower_barrier_on_the_curves_is": {"the hole's": "HSE06, DD-r²SCAN, HISS and r²SCAN"}, "the_electron's_capture_is": {"inverted": "HSE06, DD-r²SCAN, HISS and r²SCAN"}, "the_hole's_capture_is": {"not inverted": "HSE06, HISS and r²SCAN", "inverted": "DD-r²SCAN"}, "range_of_λ_among_the_hybrids_as_percent_of_its_mean": 12}, "atoms_in_HSE06": {"orbital_that_takes_the_carrier": "By Löwdin's projections at x = 0.5 and one k-point, which can make like atoms differ, it has 54% on O9 (mostly p) and 25% on O13 (mostly p), and 6% on the half of the atoms that is furthest from the defect.", "bonds_and_near_distances_that_change_most_Å_from_+1_to_0": ["O9–O13 2.20 → 2.46", "Hf4–O9 2.220 → 2.058", "O13–Hf5 2.128 → 2.005", "O14–Hf3 2.188 → 2.277", "Hf4–O16 2.041 → 2.115", "Hf2–O15 2.126 → 2.197", "O9–Hf3 2.176 → 2.111", "O9–O10 3.967 → 4.028", "O2–O9 3.792 → 3.742", "O9–O11 2.755 → 2.786"], "columns": "atom | place at x = 0, in Å from the defect's middle | move to x = 1, in Å | moments at x = 0 and 1, in μB | Bader charges likewise", "nearest_atoms": ["O1 | 0.39 -0.64 0.43 | 0.00 0.00 -0.01 | 0.00 0.00 | -0.07 -0.06", "Zr1 | -1.22 0.10 -1.56 | 0.00 0.00 0.00 | 0.00 0.00 | 2.70 2.70", "O2 | 0.05 -1.73 1.25 | 0.00 0.01 0.00 | 0.00 0.00 | -0.70 -0.70", "O3 | 0.41 -1.09 -0.92 | -0.01 -0.01 -0.01 | 0.00 0.00 | -0.71 -0.72", "O4 | 0.02 1.58 -2.11 | 0.00 0.00 0.00 | 0.00 0.00 | -1.36 -1.36", "O5 | -1.87 -1.31 -2.89 | 0.00 0.00 0.00 | 0.00 0.00 | -1.39 -1.39", "O6 | -2.44 1.26 -0.37 | 0.00 0.00 0.00 | 0.00 0.00 | -1.41 -1.42", "O7 | -2.32 1.20 -3.08 | 0.00 0.00 0.00 | 0.00 0.00 | -1.40 -1.41", "O8 | -2.28 -1.40 -0.28 | 0.00 0.00 0.00 | 0.00 0.00 | -1.40 -1.40", "Hf1 | -1.71 2.49 1.25 | -0.01 0.01 0.01 | 0.00 0.00 | 2.74 2.74", "O9 | 2.14 1.29 2.21 | -0.12 0.02 0.02 | 0.64 0.00 | -0.93 -1.33", "O10 | 3.01 -1.52 -0.46 | 0.00 -0.01 -0.01 | 0.00 0.00 | -1.35 -1.35", "O11 | 2.48 -1.44 2.46 | 0.02 0.01 -0.01 | 0.01 0.00 | -1.35 -1.35", "O12 | 2.50 1.41 -0.57 | 0.00 -0.01 0.01 | 0.01 0.00 | -1.34 -1.34", "Hf2 | 3.53 2.32 1.02 | -0.07 -0.06 0.10 | 0.00 0.00 | 2.77 2.77", "Hf3 | 3.05 0.06 3.76 | -0.01 0.10 -0.07 | 0.00 0.00 | 2.78 2.77", "Hf4 | 0.87 2.74 3.31 | 0.03 -0.06 -0.04 | 0.01 0.00 | 2.77 2.77", "O13 | 4.16 1.65 3.00 | 0.18 -0.06 -0.02 | 0.28 0.00 | -1.21 -1.35", "O14 | 1.96 -1.38 5.00 | 0.00 0.01 -0.01 | 0.00 0.00 | -1.40 -1.40", "O15 | 2.86 3.88 -0.27 | -0.01 -0.02 0.02 | 0.00 0.00 | -1.40 -1.40", "O16 | -0.36 4.21 4.01 | 0.01 0.01 0.00 | 0.00 0.00 | -1.37 -1.38", "Hf5 | 5.95 2.76 3.30 | 0.00 -0.02 -0.01 | 0.02 0.00 | 2.78 2.77"]}, "curves_in_HSE06": {"columns": "x | Q in u½Å | the cell's energy in eV above its own minimum, of Zr_Hf–v_Hf(+1) | of Zr_Hf–v_Hf(0). Brackets mark a point that the curve leaves out, as one charge's electrons are changing their state there or before it, and a dash one that wasn't obtained.", "points": ["-1.59 | -5.04 | 2.601 | (7.634)", "-1.18 | -3.73 | 1.404 | 5.569", "-0.78 | -2.47 | 0.607 | 3.779", "-0.39 | -1.23 | 0.149 | 2.333", "0.00 | 0.00 | 0.000 | 1.225", "0.25 | 0.79 | 0.058 | 0.696", "0.50 | 1.58 | 0.226 | 0.313", "0.75 | 2.37 | 0.478 | 0.079", "1.00 | 3.16 | (0.708) | 0.000", "1.33 | 4.22 | (0.890) | 0.145", "1.68 | 5.30 | – | 0.608", "2.02 | 6.38 | – | 1.409", "2.37 | 7.49 | – | 2.611"]}, "host_crystal": {"primitive_cell_Å": ["5.1136 0.0000 -0.0068", "0.0000 5.1816 0.0000", "-0.8647 0.0000 5.2237"], "supercell_matrix": [[-1, 2, -1], [1, 2, 1], [2, -1, -1]], "nearest_image_Å": 12.4, "means_over_directions_in_r²SCAN": {"optical_permittivity": 4.55, "static_permittivity": 17.6, "mean_longitudinal_optical_phonon_meV": 83}, "masses_of_one_band_and_valley_in_HSE06": {"electron": {"density_of_states": 1.6, "harmonic_mean": 1.3}, "hole": {"density_of_states": 3.1, "harmonic_mean": 2.7}}}, "notes_on_the_results": {"notes_with_values_in_HSE06_unless_they_name_another_method": ["The search for starts, in HSE06 or r²SCAN, met a state a little under its own lowest Zr_Hf–v_Hf(+1), at this charge or another, in which the host had rearranged further or another defect had formed. That state wasn't taken as a start.", "In DD-r²SCAN the carrier changes its orbital on the defect between the minima. The curves keep to one orbital, so barriers beyond that change are less sure."]}, "run_times": ["HSE06 relaxation and search for lower electronic states in our DFT code, 3 runs (143 atoms): 33 to 49 s each on one H100.", "HSE06 in our DFT code: both charges' relaxations, the points of both curves, and the searches for lower electronic states (143 atoms): 216 s on one H100.", "HSE06 relaxation of the perfect supercell, and band edges in the primitive cell, in our DFT code (144 atoms): 19 s on one H200.", "HSE06 electron–phonon couplings with the band edges in our DFT code (143 atoms): 160 s on one H100.", "DD-r²SCAN in our DFT code: both charges' relaxations, the points of both curves, and the searches for lower electronic states (143 atoms): 286 s on one H100.", "DD-r²SCAN relaxation of the perfect supercell, and band edges in the primitive cell, in our DFT code (144 atoms): 17 s on one H200.", "HISS in our DFT code: both charges' relaxations, the points of both curves, and the searches for lower electronic states (143 atoms): 322 s on one H100.", "HISS relaxation of the perfect supercell, and band edges in the primitive cell, in our DFT code (144 atoms): 49 s on one H200.", "r²SCAN in our DFT code: both charges' relaxations, the points of both curves, and the searches for lower electronic states (143 atoms): 1,363 s on 32 vCPUs (AMD EPYC 9755).", "r²SCAN relaxation of the perfect supercell, and band edges in the primitive cell, in our DFT code (144 atoms): 20 s on 32 vCPUs (AMD EPYC)."]}